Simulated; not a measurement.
{"reaction": "[Ga(NH₃)₃(H₂O)₃]³⁺ + NH₃ ⇌ [Ga(NH₃)₄(H₂O)₂]³⁺ + H₂O", "what": "Binding of NH₃, to give Ga(III) with 4 × ammonia, at a net charge of +3", "ligand": {"name": "ammonia", "as_a_neutral_molecule": "NH₃", "SMILES_without_its_movable_protons,_and_with_its_donors_numbered": "[NH3:1]"}, "about": "An equilibrium in water at 25 °C and infinite dilution, of the sort that decides what wet etches, cleans and polishes dissolve and keep in solution. A complex here has one central atom, and is given in its lowest form found, with whatever number of bound waters that has. Ions and ligands are crossed to fill series, so many of these species would really precipitate, polymerise or react further, or form too slowly to be seen, and none of that is considered.", "series": ["Binding of NH₃, to give M(III) with 4 × ammonia, at a net charge of +3", "Binding of L, with a charge of 0, to give Ga(III) with 4 × L, at a net charge of +3", "Binding of NH₃, to give Ga(III) with n × ammonia, at a net charge of +3"], "method": {"solvent": "There are two models of the water, both inside a continuum. The fuller one gives each solute 12 explicit outer waters, beyond any that are bound to its centre. The other has no outer waters. The continuum has no hydrogen bonds, and hydrates small or highly charged ions too weakly, so without outer waters a reaction that neutralises charge is often too favourable by many powers of ten.", "structures": "The learned potential OrbMol-v2, with a cheap continuum and corrections from DFT, searched the number of bound waters, the donors, the protons' places, the shape and the conformation. The lowest forms were then relaxed in B3LYP-D4 by PySCF, in C-PCM water with SMD's radii, with def2-SVP on H to F, def2-TZVP on heavier atoms (less the main groups' f functions), and diffuse functions on N, chalcogens and halogens. They were ranked by their free energy in ωB97M-V, the main method, less 8 kJ/mol for each bound water, which is our estimate of its gain from outer waters. The lowest was given outer waters, as were any close second and any likely form with one or two more bound waters, which may last only among outer ones. The lowest of those was then taken, by that method and the potential's vibrations, or by DFT's own where those were in doubt. It's used in every method. The model with no outer waters uses the form from which that cluster was begun, which needn't be its own lowest. Except under its clusters, a species is described below as it is with no outer waters.", "outer_waters": "The learned potential searched about 250 arrangements of the outer waters on that form, and B3LYP-D4 relaxed the whole of the likeliest cluster in which the solute keeps its protons and ligands. Its vibrations are from one-sided differences of DFT's forces, less the potential's estimate of their anharmonic error. A solute X has the chemical potential of X(H₂O)₁₂, less that of (H₂O)₁₂ at a twelfth of the liquid's concentration. One minimum so stands for the liquid's many arrangements. Bound waters may come off as it relaxes, which leaves more than 12 outer ones, and those further ones are subtracted at water's own chemical potential. The solute's conformation isn't searched again among the waters, so it may keep an inner hydrogen bond that they would really open. A free ligand, or an ion with only water's ligands, usually has the mean of two or three independent searches. Any CCSD(T) value with outer waters is ωB97M-V's, plus what CCSD(T) changes in the reaction without them, in which each proton is for this counted as H₃O⁺ less H₂O. There is none if a species has another form among the waters.", "free_energies": "All methods share the terms for nuclear motion: a rigid rotor with B3LYP-D4's unscaled harmonic vibrations, from differences of its forces, with Grimme's free-rotor entropy for modes under about 100 cm⁻¹. Small imaginary wavenumbers, which waters' nearly free turns often give, count as real. The terms include the spin's multiplicity and the symmetry number, which for a complex and its clusters is that of its donors on the nearest ideal polyhedron, halved if it's chiral and its ligand isn't. A linear complex has the whole molecule's, if that is larger. Other forms, conformers and orbital degeneracy aren't counted. Solutes are at 1 mol/L, and water is the pure liquid.", "energies": "Final energies are single points by PySCF, in the def2-TZVPD basis with density fitting, in SMD's continuum of water at 25 °C, with SMD18's radii for Br and I and at least 2 Å for each metal. Elements past Kr have def2's scalar-relativistic core potentials, and there is no other relativity, no spin–orbit coupling and no counterpoise correction. The second continuum is C-PCM, with 1.2 times the van der Waals radii (1.32 Å for H, and at least 2.4 Å for metals) and no surface tensions. The values in a vacuum are on the same structures. There most ions with two or more negative charges don't bind their last electrons, which only the basis holds in. CCSD(T) is a composite estimate of its basis limit in a vacuum, with ωB97M-V's solvation energy added: Hartree–Fock in quadruple zeta, MP2's correlation extrapolated from triple and quadruple zeta (both by PySCF), and Psi4's DLPNO-CCSD(T) less its local MP2 in triple zeta, with its normal cut-offs, but for a tight one on pairs and looser ones on triples. The bases are jun-cc-pV(n+d)Z for H, B to F and Al to Cl, cc-pwCVnZ for the d block, and aug-cc-pwCVnZ less its highest diffuse shell for the heavier p block, with core potentials from Cu on. The d block's outer cores and the heavier p block's d shells are correlated, and other cores are frozen. On 14 small reactions of ours, the local approximation was 0.014 eV (0.6% of their mean size) from canonical CCSD(T) on average, and at most 0.04 eV (3%), and bound every complex a little too weakly.", "water": "With outer waters, a water molecule's chemical potential is the step from (H₂O)₁₂ to (H₂O)₁₃, by the means of about 16 searches of each. Without them, it's that of one molecule in the continuum, at 55.34 mol/L.", "properties": "Charges, spins and Wiberg's bond orders are of ωB97M-V's orbitals in SMD, in intrinsic atomic orbitals that are built on the free atoms' Hartree–Fock orbitals. The frontier levels are that calculation's too, where the lowest empty one is often a diffuse state, and the dipole is about the centre of mass.", "tests": "Of 464 species that were searched again with twice the starts, 13 came out over 14 kJ/mol lower with outer waters, which is 2.5 powers of ten in a constant, and 13 as much higher. The largest fall was 25 kJ/mol. Of 925 searches of outer waters on ions that had several, 1 ended over 25 kJ/mol above their middle one, or the lower of two. Such a stray is left out, but wouldn't be noticed in a complex with a ligand, which nearly always has only one. In 189 reactions with no outer waters, ωB97M-V/def2-QZVPPD was 2.9 kJ/mol from the main method on average (4.2% of their free energies' mean size). In 189 reactions with no outer waters, ωB97M-V by Psi4 was 0.9 kJ/mol from the main method on average (1.3% of their free energies' mean size).", "runs": "The runs below include those on rival forms, whose warnings needn't apply to the forms that are used."}, "results": [{"model": "with 12 outer waters", "equation": "[Ga(NH₃)₃(H₂O)₃]³⁺ + NH₃ ⇌ [Ga(NH₃)₄(H₂O)₂]³⁺ + H₂O", "known_error": "Against 553 binding constants that were measured, or follow from measured constants, ωB97M-V's values with 12 outer waters were 2.5 powers of ten off on average (50% of their mean size), with a mean error of +1.8. The other methods' average misses were: PBE0-D3(BJ) 3.3, r²SCAN-D4 2.9, CCSD(T) 2.5 (on 131). Between like-charged cases that differ only in the ion or the ligand, the 2741 changes were off by 67% of their measured mean size, and 92% of the 1754 of a power of ten or more had the right sign. Within one oxidation state, the 2708 changes were off by 67% of their measured mean size, and 92% of the 1736 of a power of ten or more had the right sign. The check of ωB97M-V, whose marks were 2 powers of ten, 50% and 85%, was missed. For the 270 with a ligand that we class, like this one, as binding by one donor, the mean error was +0.3, with a standard deviation of 1.9. For the 7 with this ion, the mean error was +3.3, with a standard deviation of 3.2. For the 23 with this ligand, the mean error was +1.3, with a standard deviation of 1.1. Too few have this case's charges to give an error for those.", "scatter": "Independent searches of one solute's outer waters scatter by about 6 kJ/mol, which here is a standard deviation of about 1.5 in the value.", "log₁₀ K of binding": {"ωB97M-V": 2.4, "PBE0-D3(BJ)": 2.6, "r²SCAN-D4": 2.1, "CCSD(T)": 2.7}, "agreement": "The 4 methods agree in sign, and span 0.6, or 25% of ωB97M-V's value. They share the structures and the model of the water, whose errors aren't in that spread."}, {"model": "with no outer waters", "equation": "[Ga(NH₃)₃(H₂O)₃]³⁺ + NH₃ ⇌ [Ga(NH₃)₄(H₂O)₂]³⁺ + H₂O", "known_error": "Against 553 binding constants that were measured, or follow from measured constants, ωB97M-V's values with no outer waters were 9.3 powers of ten off on average (185% of their mean size), with a mean error of +9.3. The other methods' average misses were: PBE0-D3(BJ) 10.0, r²SCAN-D4 10.1, LC-ωPBE-D3(BJ) 10.4, CCSD(T) 9.1 (on 188). Between like-charged cases that differ only in the ion or the ligand, the 2741 changes were off by 121% of their measured mean size, and 93% of the 1754 of a power of ten or more had the right sign. Within one oxidation state, the 2708 changes were off by 120% of their measured mean size, and 93% of the 1736 of a power of ten or more had the right sign. The check of ωB97M-V, whose marks were 2 powers of ten, 50% and 85%, was missed. For the 270 with a ligand that we class, like this one, as binding by one donor, the mean error was +6.9, with a standard deviation of 5.1. For the 7 with this ion, the mean error was +16.2, with a standard deviation of 8.6. For the 23 with this ligand, the mean error was +3.0, with a standard deviation of 1.5. Too few have this case's charges to give an error for those.", "log₁₀ K of binding": {"ωB97M-V": 6.3, "PBE0-D3(BJ)": 7.2, "r²SCAN-D4": 6.5, "LC-ωPBE-D3(BJ)": 7.4, "CCSD(T)": 6.7}, "agreement": "The 5 methods agree in sign, and span 1.1, or 17% of ωB97M-V's value. They share the structures and the model of the water, whose errors aren't in that spread.", "in_another_continuum": {"ωB97M-V in C-PCM": 7.9}}], "free_energy's_parts_kJ_per_mol": {"ωB97M-V energy in a vacuum": -70.3, "ωB97M-V SMD solvation": 24.4, "B3LYP-D4 nuclear motion, with spin and symmetry": 9.7, "total with no outer waters": -36.2, "ωB97M-V change to the model with outer waters": 22.7, "total with 12 outer waters": -13.5}, "species": [{"species": "[Ga(NH₃)₃(H₂O)₃]³⁺", "spin": "singlet", "coordination_number": 6, "shape": "octahedral", "opposite_each_other": ["H₂O and NH₃", "H₂O and NH₃", "H₂O and NH₃"], "bonds_to_the_centre": [{"donor": "NH₃", "B3LYP-D4_lengths_Å": [2.035, 2.035, 2.036], "ωB97M-V_bond_orders": [0.47, 0.47, 0.47]}, {"donor": "H₂O", "B3LYP-D4_lengths_Å": [2.08, 2.083, 2.085], "ωB97M-V_bond_orders": [0.36, 0.36, 0.36]}], "ωB97M-V_charges_e": {"Ga": 1.35, "NH₃, on average": 0.32, "H₂O, on average": 0.23}, "most_positive_proton": {"on": "O", "ωB97M-V_charge_e": 0.449, "B3LYP-D4_bond_length_Å": 0.974}, "ωB97M-V_levels_eV": {"highest filled": -12.64, "lowest empty": 0.16}, "ωB97M-V_dipole_D": 1.83, "ωB97M-V_SMD_solvation_energy_kJ_per_mol": -1901.4, "CCSD_T1_diagnostic": 0.0094, "B3LYP-D4_zero_point_energy_kJ_per_mol": 509.9, "symmetry_number": 3, "searched": {"relaxations by the learned potential": 352, "constitutions ranked by DFT": 12, "forms that DFT began to relax": 11}, "other_forms": [{"form": "[Ga(NH₃)₃(H₂O)₂]³⁺", "spin": "singlet", "shape": "trigonal bipyramidal", "donors": {"NH₃": 3, "H₂O": 2}, "free_energy_above_it_with_no_outer_waters_kJ_per_mol": {"ωB97M-V": 17.2, "PBE0-D3(BJ)": 13.8, "r²SCAN-D4": 21.5, "LC-ωPBE-D3(BJ)": 11.5}}], "its_clusters_with_outer_waters": [{"hydrogen_bonds_given_to_the_outer_waters": 11, "hydrogen_bonds_taken_from_them": 1, "ωB97M-V_charge_on_them_e": 0.67, "B3LYP-D4_bonds_to_the_centre_Å": {"NH₃": [2.046, 2.058, 2.062], "H₂O": [2.035, 2.055, 2.063]}, "ωB97M-V_chemical_potential_less_that_with_no_outer_waters_kJ_per_mol": -41.0}]}, {"species": "NH₃", "spin": "singlet", "most_positive_proton": {"on": "N", "ωB97M-V_charge_e": 0.304, "B3LYP-D4_bond_length_Å": 1.023}, "ωB97M-V_most_negative_donor's_charge_e": -0.91, "ωB97M-V_levels_eV": {"highest filled": -10.225, "lowest empty": 1.528}, "ωB97M-V_dipole_D": 2.06, "ωB97M-V_SMD_solvation_energy_kJ_per_mol": -13.8, "CCSD_T1_diagnostic": 0.0081, "B3LYP-D4_zero_point_energy_kJ_per_mol": 88.7, "symmetry_number": 3, "searched": {"relaxations by the learned potential": 88, "constitutions ranked by DFT": 1, "forms that DFT began to relax": 1}, "its_clusters_with_outer_waters": [{"hydrogen_bonds_given_to_the_outer_waters": 0, "hydrogen_bonds_taken_from_them": 1, "ωB97M-V_charge_on_them_e": -0.11, "ωB97M-V_chemical_potential_less_that_with_no_outer_waters_kJ_per_mol": 13.4}, {"hydrogen_bonds_given_to_the_outer_waters": 0, "hydrogen_bonds_taken_from_them": 1, "ωB97M-V_charge_on_them_e": -0.12, "ωB97M-V_chemical_potential_less_that_with_no_outer_waters_kJ_per_mol": 7.4}, {"hydrogen_bonds_given_to_the_outer_waters": 1, "hydrogen_bonds_taken_from_them": 1, "ωB97M-V_charge_on_them_e": -0.1, "ωB97M-V_chemical_potential_less_that_with_no_outer_waters_kJ_per_mol": 12.0}]}, {"species": "[Ga(NH₃)₄(H₂O)₂]³⁺", "spin": "singlet", "coordination_number": 6, "shape": "octahedral", "opposite_each_other": ["H₂O and NH₃", "H₂O and NH₃", "NH₃ and NH₃"], "bonds_to_the_centre": [{"donor": "NH₃", "B3LYP-D4_lengths_Å": [2.053, 2.054, 2.054, 2.054], "ωB97M-V_bond_orders": [0.46, 0.47, 0.46, 0.47]}, {"donor": "H₂O", "B3LYP-D4_lengths_Å": [2.12, 2.121], "ωB97M-V_bond_orders": [0.34, 0.34]}], "ωB97M-V_charges_e": {"Ga": 1.32, "NH₃, on average": 0.31, "H₂O, on average": 0.22}, "most_positive_proton": {"on": "O", "ωB97M-V_charge_e": 0.445, "B3LYP-D4_bond_length_Å": 0.973}, "ωB97M-V_levels_eV": {"highest filled": -12.069, "lowest empty": 0.204}, "ωB97M-V_dipole_D": 0.04, "ωB97M-V_SMD_solvation_energy_kJ_per_mol": -1860.0, "CCSD_T1_diagnostic": 0.0092, "B3LYP-D4_zero_point_energy_kJ_per_mol": 543.9, "symmetry_number": 2, "searched": {"relaxations by the learned potential": 440, "constitutions ranked by DFT": 9, "forms that DFT began to relax": 11}, "other_forms": [{"form": "[Ga(NH₃)₄(H₂O)]³⁺", "spin": "singlet", "shape": "trigonal bipyramidal", "donors": {"NH₃": 4, "H₂O": 1}, "free_energy_above_it_with_no_outer_waters_kJ_per_mol": {"ωB97M-V": 12.3, "PBE0-D3(BJ)": 8.7, "r²SCAN-D4": 15.5, "LC-ωPBE-D3(BJ)": 6.6}}], "B3LYP-D4_harmonic_wavenumbers_cm⁻¹": "72i 13i 44 63 74 142 148 165 180 185 205 210 226 242 256 285 298 391 423 442 455 471 565 649 664 670 701 704 728 743 746 766 826 1290 1292 1294 1297 1574 1576 1578 1579 1582 1583 1584 1590 1600 1620 3434 3435 3438 3440 3537 3537 3538 3540 3540 3541 3546 3547 3729 3733 3804 3805", "B3LYP-D4_atoms_Å": "Ga 0.000 0.000 0.000; N 0.398 1.991 0.309; H 0.165 2.273 1.267; H -0.147 2.594 -0.317; H 1.383 2.235 0.164; N -0.622 0.178 -1.949; H 0.113 0.545 -2.563; H -1.425 0.808 -2.048; H -0.906 -0.727 -2.341; N -1.915 0.187 0.721; H -2.547 -0.535 0.362; H -2.331 1.090 0.470; H -1.942 0.123 1.743; N 1.917 -0.471 -0.568; H 1.932 -1.316 -1.148; H 2.351 0.276 -1.120; H 2.536 -0.648 0.229; O -0.320 -2.093 -0.119; O 0.543 -0.315 2.024; H 0.079 -2.647 0.573; H -1.221 -2.436 -0.251; H 1.449 -0.105 2.311; H 0.329 -1.178 2.418", "its_clusters_with_outer_waters": [{"hydrogen_bonds_given_to_the_outer_waters": 9, "hydrogen_bonds_taken_from_them": 1, "ωB97M-V_charge_on_them_e": 0.48, "B3LYP-D4_bonds_to_the_centre_Å": {"NH₃": [2.059, 2.062, 2.063, 2.074], "H₂O": [2.08, 2.087]}, "ωB97M-V_chemical_potential_less_that_with_no_outer_waters_kJ_per_mol": -16.3}], "the_first_cluster's_B3LYP-D4_atoms_Å": "Ga 0.000 0.000 0.000; N 0.822 1.891 -0.040; H 0.122 2.582 -0.347; H 1.622 1.950 -0.677; H 1.161 2.186 0.879; N -0.561 0.082 -1.996; H 0.250 0.144 -2.619; H -1.137 0.905 -2.193; H -1.105 -0.738 -2.301; N -1.839 0.735 0.579; H -1.906 0.812 1.597; H -2.605 0.126 0.269; H -2.003 1.671 0.184; N 1.782 -0.917 -0.471; H 1.661 -1.688 -1.131; H 2.454 -0.259 -0.890; H 2.234 -1.308 0.359; O -0.809 -1.918 0.141; O 0.489 -0.188 2.012; H -0.556 -2.389 0.979; H -1.803 -1.957 0.033; H 1.410 0.155 2.239; H 0.494 -1.134 2.291; O 4.075 2.524 0.913; H 3.642 1.876 1.526; H 3.515 3.314 0.944; O 0.083 -3.846 -1.659; H -0.216 -3.103 -1.088; H 0.668 -3.442 -2.318; O 3.776 1.096 -1.369; H 3.918 1.704 -0.596; H 4.014 1.603 -2.159; O 3.495 1.131 5.135; H 2.876 0.711 5.754; H 3.442 2.078 5.345; O 2.944 0.600 2.493; H 3.451 -0.222 2.260; H 3.132 0.778 3.446; O 5.299 -1.117 -0.716; H 4.790 -0.332 -1.033; H 5.156 -1.801 -1.387; O 0.405 -2.921 2.283; H 1.011 -3.494 1.742; H 0.016 -3.488 2.965; O -2.197 -2.363 -2.913; H -2.610 -2.582 -3.763; H -1.571 -3.088 -2.729; O -3.356 -1.755 -0.519; H -3.141 -2.021 -1.445; H -4.014 -2.392 -0.202; O 4.294 -1.641 1.774; H 4.641 -1.528 0.853; H 3.754 -2.446 1.754; O 1.862 -4.390 0.526; H 1.318 -4.281 -0.286; H 2.730 -4.025 0.295; O -1.637 3.398 -0.796; H -1.874 4.257 -0.413; H -1.884 3.469 -1.731"}], "run_times": ["a search by a learned potential (OrbMol-v2, with a cheap continuum), with single points by B3LYP-D4 in C-PCM water in PySCF, 3 runs (3 to 22 atoms): 18 to 209 s each on 8 vCPUs (AMD EPYC, Intel Xeon).", "relaxation of the likeliest forms by B3LYP-D4 in C-PCM water, in PySCF, 5 runs (22 to 23 atoms): 55 to 620 s each on 8 vCPUs (AMD EPYC, Intel Xeon).", "a search by a learned potential (OrbMol-v2, with a cheap continuum), with single points and forces by B3LYP-D4 in C-PCM water in PySCF (22 atoms): 284 s on 8 vCPUs (AMD EPYC).", "relaxation of the likeliest forms by B3LYP-D4 in C-PCM water, in PySCF, 2 runs (3 to 4 atoms): 17 to 23 s each on 4 vCPUs (AMD EPYC).", "vibrations by B3LYP-D4 in C-PCM water, in PySCF, 2 runs (3 to 4 atoms): 5 to 7 s each on 4 vCPUs (AMD EPYC).", "def2-TZVPD single points in PySCF, in four functionals in SMD water, and in ωB97M-V also in C-PCM and a vacuum, 11 runs (3 to 23 atoms): 11 to 564 s each on 4 vCPUs (AMD EPYC).", "vibrations by B3LYP-D4 in C-PCM water, in PySCF, 5 runs (19 to 23 atoms): 184 to 487 s each on 16 vCPUs (AMD EPYC, Intel Xeon).", "a search of outer waters by a learned potential (OrbMol-v2, with a cheap continuum), 5 runs (40 to 59 atoms): 514 to 1,148 s each on 32 vCPUs (AMD EPYC).", "relaxation with outer waters by B3LYP-D4 in C-PCM water, in PySCF, 5 runs (40 to 59 atoms): 252 to 1,233 s each on 16 vCPUs (AMD EPYC, Intel Xeon).", "vibrations with outer waters by B3LYP-D4 in C-PCM water, in PySCF, 7 runs (40 to 59 atoms): 763 to 3,390 s each on 32 vCPUs (AMD EPYC, Intel Xeon).", "def2-TZVPD single points in PySCF, in three functionals in SMD water, 2 runs (58 to 59 atoms): 1,224 to 1,348 s each on 16 vCPUs (Intel Xeon).", "def2-TZVPD single points in PySCF, in three functionals in SMD water, 3 runs (40 atoms): 663 to 699 s each on 8 vCPUs (AMD EPYC).", "a search by a learned potential (OrbMol-v2, with a cheap continuum), with single points by B3LYP-D4 in C-PCM water in PySCF (23 atoms): 149 s on 16 vCPUs (AMD EPYC).", "a search by a learned potential (OrbMol-v2, with a cheap continuum), with single points and forces by B3LYP-D4 in C-PCM water in PySCF (26 atoms): 243 s on 16 vCPUs (AMD EPYC)."]}